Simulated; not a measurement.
{"formula": "CuIn4", "space_group": "I4/mmm", "property": "orbital make-up of the electronic states", "method": {"name": "r²SCAN, with Löwdin's projections of the states", "program": "our DFT code", "known_error": "In our tests on 61 crystals, our DFT code and VASP agreed within 0.05 eV on a centre and 1 point on a share nine times in ten, but another choice of orbitals often changes a share by 10 to 60% of itself, and typically moves a centre by 0.1 eV, or by 0.3 for an early metal's d and 0.7 for a metal's p."}, "notes": ["Our DFT code projects the states on free atoms' orbitals, made orthogonal by Löwdin's method, and our own script averages over energy, so counts and shares are approximate.", "A shell's centre is the mean energy of the middle 80% of its filled states, over all its element's atoms, and its marks are the means around their 10% and 90% points. Its count includes its share of the bonds, so a formally empty shell has one too.", "Energies are from the Fermi level, and states are counted down to −12 eV, or −17 for In 5s and In 5p. A shell may have gaps between its marks, so its centre is a mean and needn't be a level. Weight in a distant band can pull a mark far out, and the centre too.", "Densities of states are of both spins, and are converged to about 5%, except beside narrow peaks and in dips. Those at the Fermi level are averaged over about 0.1 eV, so beside a steep edge they take in its tail.", "The rest of the states lies in shells that aren't named, such as most elements' outer s, or in no orbital, as between the atoms. Most metals' empty p shells aren't projected on, so their neighbours' counts and shares take in part of that weight.", "These states are calculated without spin–orbit coupling, which would split In 5p."], "caution": "The crystal's structure or ground state is in some doubt; see the notes after the results.", "values": {"filled_shells": {"Cu 3d": {"electrons_per_atom": 9.7, "centre_eV": -3.59, "lower_mark_eV": -4.3, "upper_mark_eV": -2.8}, "In 5s": {"electrons_per_atom": 1.2, "centre_eV": -5.35, "lower_mark_eV": -8.5, "upper_mark_eV": -1.5}, "In 5p": {"electrons_per_atom": 2.0, "centre_eV": -3.16, "lower_mark_eV": -7.5, "upper_mark_eV": -0.5}}, "states_at_the_fermi_level_per_eV_per_atom": 0.34, "mean_states_per_eV_per_atom_in_ranges_from_the_fermi_level": {"−1.5 to 0 eV": 0.43, "−0.3 to 0 eV": 0.36, "0 to 0.3 eV": 0.33, "0 to 1.5 eV": 0.36}, "shares_at_the_fermi_level_percent": {"In 5p": 76, "In 5s": 15, "Cu 3d": 4, "the rest": 5}, "states_at_the_fermi_level_per_eV_per_atom_of_its_element": {"Cu 3d": 0.065, "In 5s": 0.065, "In 5p": 0.32}}, "structure": {"cell": {"a": 4.394, "c": 12.302}, "sites": [["Cu", "2a", 0, 0, 0], ["In", "8g", 0, 0.5, 0.1299]], "relaxed_in": "r²SCAN", "starting_structure": "a calculated one, made by putting other elements into a structure from the Materials Project or the Crystallography Open Database and relaxing it with the learned potential PET-OMat"}, "ground_state": {"method": "r²SCAN", "program": "our DFT code", "energy_above_hull_meV_per_atom": 30, "magnetic_order": "none"}, "notes_on_the_results": {"notes": ["Within 1.5 eV of the Fermi level the density of states, per eV and atom and averaged over about 0.1 eV, is highest (0.48) at −1.20 eV. Within 1.5 eV of the Fermi level it is lowest (0.28) at +1.25 eV.", "The remaining notes are on the crystal's structure and ground state.", "The crystal's relaxation moved far from the starting structure.", "The crystal's relaxation began in space group Ccce with 10 atoms in the primitive cell, and ended within 0.03 Å of the higher symmetry of space group I4/mmm."]}, "run_times": {"this_property": ["Our DFT code, r²SCAN single point with density of states (5 atoms, 9×9×9 k-mesh, 16×16×16 k-mesh for the density of states): 16 s on 16 vCPUs (Intel Xeon)."]}}